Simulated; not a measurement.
{"formula": "C6H18N4O6", "space_group": "P2_1/c", "property": "orbital make-up of the electronic states", "method": {"name": "r²SCAN+rVV10, with Löwdin's projections of the states", "program": "our DFT code", "known_error": "In our tests on 61 crystals, our DFT code and VASP agreed within 0.05 eV on a centre and 1 point on a share nine times in ten, but another choice of orbitals often changes a share by 10 to 60% of itself, and typically moves a centre by 0.1 eV, or by 0.3 for an early metal's d and 0.7 for a metal's p."}, "notes": ["Our DFT code projects the states on free atoms' orbitals, made orthogonal by Löwdin's method, and our own script averages over energy, so counts and shares are approximate.", "A shell's centre is the mean energy of the middle 80% of its filled states, over all its element's atoms, and its marks are the means around their 10% and 90% points. Its count includes its share of the bonds, so a formally empty shell has one too.", "What a shell has below the lowest energy that is counted, as in the 2s bands of N, O and F, is left out, so its count can be short.", "Energies are from the valence-band top, and states are counted down to −12 eV. A shell may have gaps between its marks, so its centre is a mean and needn't be a level. Weight in a distant band can pull a mark far out, and the centre too.", "The shares of the highest filled and the lowest empty state are means over any states that are degenerate with them. Those within 0.3 eV can differ, since a flatter band nearby can outweigh that state.", "The rest of the states lies in shells that aren't named, such as most elements' outer s, or in no orbital, as between the atoms.", "The remaining notes are on the crystal's structure and ground state.", "In a crystal of molecules, the gap in r²SCAN+rVV10 was typically 35 to 45% narrower than by G₀W₀ in our tests."], "caution": "The crystal's structure or ground state is in some doubt; see the notes after the results.", "values": {"filled_shells": {"C 2p": {"electrons_per_atom": 3.0, "centre_eV": -4.05, "lower_mark_eV": -8.0, "upper_mark_eV": -1.6}, "H 1s": {"electrons_per_atom": 0.6, "centre_eV": -4.98, "lower_mark_eV": -9.2, "upper_mark_eV": -1.8}, "O 2p": {"electrons_per_atom": 4.5, "centre_eV": -2.81, "lower_mark_eV": -8.0, "upper_mark_eV": -0.3}, "N 2p": {"electrons_per_atom": 2.9, "centre_eV": -7.09, "lower_mark_eV": -8.4, "upper_mark_eV": -4.1}}, "shares_within_0.3_eV_of_the_valence_band_top_percent": {"O 2p": 96, "N 2p": 2, "C 2p": 1, "H 1s": 1, "the rest": 1}, "shares_within_0.3_eV_of_the_conduction_band_bottom_percent": {"O 2p": 56, "N 2p": 38, "H 1s": 1, "C 2p": 1, "the rest": 5}, "shares_of_the_highest_filled_state_percent": {"O 2p": 96, "N 2p": 1, "C 2p": 1, "H 1s": 1, "the rest": 1}, "shares_of_the_lowest_empty_state_percent": {"O 2p": 53, "N 2p": 36, "H 1s": 3, "C 2p": 2, "the rest": 7}}, "structure": {"cell": {"a": 5.848, "b": 11.282, "c": 10.137, "beta": 124.9}, "sites": [["C", "4e", 0.121, 0.0149, 0.494], ["C", "4e", 0.1529, 0.4996, 0.3144], ["C", "4e", 0.0944, 0.5417, 0.8488], ["H", "4e", 0.0456, 0.146, 0.166], ["H", "4e", 0.1426, 0.1115, 0.4929], ["H", "4e", 0.1624, 0.049, 0.9104], ["H", "4e", 0.0731, 0.6375, 0.8532], ["H", "4e", 0.134, 0.6792, 0.2551], ["H", "4e", 0.3035, 0.6575, 0.4494], ["H", "4e", 0.3495, 0.0133, 0.8274], ["H", "4e", 0.3163, -0.016, 0.6021], ["H", "4e", 0.2854, -0.0274, 0.3551], ["O", "4e", 0.2521, 0.7295, 0.6532], ["O", "4e", 0.3764, 0.1665, 0.1807], ["O", "4e", 0.4136, 0.2412, 0.8801], ["N", "4e", 0.1332, 0.6282, 0.3395], ["N", "4e", 0.5126, 0.232, 0.3021]], "relaxed_in": "r²SCAN+rVV10", "starting_structure": "a measured one from the Crystallography Open Database"}, "ground_state": {"method": "r²SCAN+rVV10", "program": "our DFT code", "energy_above_hull_meV_per_atom": 338, "magnetic_order": "none"}, "notes_on_the_results": {"notes": ["The remaining notes are on the crystal's structure and ground state.", "Its volume ends 8% smaller and its cell's a ends 7% shorter than in the measured structure from which it began. The calculation leaves out thermal and zero-point expansion."]}, "run_times": {"this_property": ["Our DFT code, r²SCAN+rVV10 single point with density of states (68 atoms, 45 k-points, 350-point k-mesh for the density of states): 79 s on 16 vCPUs (AMD EPYC)."]}}